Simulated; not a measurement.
{"material": "amorphous SiO₂/largely crystalline HfO₂ with an oxide layer of 50% Al and 50% Dy, at 3.6×10¹⁴ cations/cm²", "family": "thinner and thicker dipole layers between amorphous silica and largely crystalline hafnia", "design": {"dopant": "Al", "codopant": "Dy", "share": 50, "cations": 4}, "added_cations_1e14_per_cm2": {"Al": 1.81, "Dy": 1.81}, "method": "Learned potentials made this structure. NEP89 quenched the two films, and PET-MAD relaxed them, and then, with every mass set to 25 u, melted the middle of the stack at 5000 K, held it at 3200 K for 4.5 ps, cooled it to 1400 K in 9 ps and then to 100 K, and relaxed it. r²SCAN in our DFT code at 500 eV (PAW, Γ point, dipole correction) then relaxed it for up to 12 steps, towards 0.12 eV/Å. Atoms tagged 0 stayed where the potentials put them, and those tagged 2 moved as one body. The undoped stacks' and crystalline oxides' values were calculated beforehand in our DFT code, with the same PAW files. A threshold shift is the vacuum step of a blank, which is the same stack with a layer of HfO₂, less this stack's. The learned potential is poor for open 4f shells, so it melted Y in place of Dy, and only the DFT relaxation tells the two apart. There Dy is trivalent, with its 4f electrons held in the core, so their levels are left out of the gap. The blank's layer has as many cations as this one. What HSE06 adds to the blank is taken from a blank with eight. No cell was tested for whether bonds still join the silica to the hafnia.", "check_against_measurements": "At this dose the method failed its check. With La, Al and Y, mean shifts from the blank were 0.165 V off, where predicting no shift gives 0.166, though the three came out in the measured order. From the stack with no layer, which wasn't the check's zero, they were 0.05 V off. The measured values were interpolated or scaled from other doses, and the other elements and quantities are unchecked at this one. Measured with Al alone, in other stacks: +40 mV for each 10¹⁴/cm² (Suarez-Segovia et al., IEEE Electron Device Letters), and +0.12 V for 0.56 nm of its oxide (Zheng et al., IEEE Transactions on Electron Devices, 2022). Measured with Dy alone, in other stacks: about −0.25 V from a 1 nm cap, of which an unknown share reached the interface (Van Elshocht et al., Journal of Vacuum Science and Technology B 27, 209, 2009).", "limits": "There is no silicon channel, gate metal or fixed charge, and the layer was put at the interface by hand. The potentials have no explicit long-range electrostatics. PET-MAD's energies favour large dipoles more than r²SCAN's do, so it probably exaggerates differences between layers. The slab's free faces can set its gap. The melt's height is fixed by an assumed volume for each oxide, which the added thickness mostly repeats.", "note": "This is one small glass. Its step scatters from glass to glass by 0.6 to 1.2 V, depending on the layer, so only the mean of many is a prediction. A state's shares are as our DFT code divides it among the atoms, and another division would give other shares.", "caution": "Some of these results are doubtful; see the notes after them.", "zero_of_the_shifts": "The blank only adds HfO₂ to HfO₂, which should shift nothing, yet its vacuum step lies 0.21 ± 0.05 V from that of the stack with no layer, for an unknown cause. So the zero of these shifts is unsure by about that much, and those from the blank were mostly more negative than the measured ones. This layer's mean shift is negative from the blank and positive from the stack with no layer, so the calculation doesn't show which way it moves a threshold.", "threshold_shift_of_all_cells_V": {"mean": -0.112, "standard_error": 0.088, "cells": 124, "mean_from_the_stack_with_no_layer": 0.103}, "r2SCAN": {"vacuum_step_hafnia_less_silica_eV": -1.623, "slab_gap_eV": 3.902, "highest_filled_state_shares": {"O": 0.94, "Si": 0.03, "Hf": 0.01, "Al": 0.0, "Dy": 0.02}, "lowest_empty_state_shares": {"O": 0.39, "Si": 0.0, "Hf": 0.61, "Al": 0.0, "Dy": 0.0}, "threshold_shift_V": -0.297, "largest_force_left_eV_per_angstrom": 0.091, "dopants": {"Al": {"effective_coordination_number": 3.65, "oxygen_bond_angstrom": 1.77, "share_of_its_oxygens_on_Si": 0.5, "share_of_its_oxygens_on_Hf": 0.5}, "Dy": {"effective_coordination_number": 4.75, "oxygen_bond_angstrom": 2.231, "share_of_its_oxygens_on_Si": 0.43, "share_of_its_oxygens_on_Hf": 0.71}}, "Si_O_Si_bridges": 44, "oxygens_on_one_Si": 8, "O_O_bonds": 0}, "structure_from_the_learned_potentials": {"cell_angstrom": [10.5, 10.5, 28.0], "elements": "O O O O O O O O Si O Si O O O Si O Si O O Si O Si O O Si Si Si O O O Si O O O Si O Si O O O Si O O O O O O O O Si Si Si Si O Si O O O O Si O O Si O Si O Si O O O Si Si Hf O O Hf Hf O O O O Hf O O O O O Hf O Hf O O O O Hf O O Hf O Hf O Hf O O O O O O Hf O O O O Hf Hf Hf O Hf O O Hf O O O Hf O Hf O O O Hf Hf O O Hf O Hf O O O Hf O Hf O O O O Al O O Al O Dy Dy", "tags": "0010101011011011001010000001111001010101011010001010001011110011101010112121222212122121111211212112121222112222121121221121221221221121111212111111111111", "positions_angstrom": [[5.346, 7.885, 5.643], [6.791, 5.822, 6.044], [7.672, 9.884, 10.708], [0.037, 2.566, 6.859], [5.057, 5.692, 10.898], [3.437, 4.273, 8.278], [7.694, 6.508, 11.559], [1.665, 0.792, 5.891], [3.832, 8.288, 11.726], [7.062, 1.789, 10.309], [1.586, 2.216, 6.653], [6.952, 4.904, 9.648], [0.967, 9.414, 10.632], [2.336, 8.826, 7.39], [8.0, 0.624, 9.666], [1.792, 3.348, 10.166], [7.77, 0.373, 6.492], [4.191, 5.452, 6.02], [6.182, 3.396, 12.026], [1.474, 7.513, 7.866], [5.105, 1.051, 12.174], [8.383, 5.905, 6.313], [7.542, 0.557, 8.088], [5.347, 9.317, 7.84], [9.937, 8.491, 6.103], [5.214, 8.133, 8.954], [2.143, 9.734, 6.028], [9.212, 5.616, 13.218], [5.125, 7.805, 12.616], [4.131, 8.448, 10.118], [0.132, 0.23, 11.127], [5.153, 6.782, 8.039], [8.458, 3.424, 8.179], [0.363, 3.922, 12.319], [2.932, 2.97, 9.093], [3.388, 9.696, 12.379], [5.375, 6.476, 6.442], [7.535, 8.86, 13.207], [8.534, 5.994, 7.939], [2.442, 7.426, 11.838], [9.028, 3.075, 6.681], [7.58, 1.042, 12.774], [9.454, 5.022, 10.322], [8.937, 9.77, 6.193], [10.38, 7.117, 11.509], [9.098, 7.178, 5.567], [3.725, 9.862, 5.588], [1.899, 6.135, 7.086], [9.629, 0.793, 9.916], [8.52, 4.809, 9.049], [6.057, 8.473, 13.81], [2.922, 4.879, 6.847], [5.168, 9.394, 6.211], [10.449, 7.977, 7.558], [8.112, 10.069, 12.287], [0.84, 8.941, 5.324], [6.545, 7.719, 9.763], [1.11, 1.386, 11.671], [9.719, 10.142, 12.349], [1.509, 2.99, 11.739], [6.382, 10.398, 5.778], [2.355, 1.893, 8.04], [1.176, 7.82, 10.858], [4.319, 2.744, 9.913], [6.485, 1.842, 11.864], [8.192, 1.866, 5.984], [4.273, 0.208, 13.271], [2.261, 3.598, 6.056], [1.565, 7.185, 9.424], [8.988, 4.465, 5.829], [9.221, 5.978, 11.66], [6.499, 6.293, 10.519], [3.978, 2.384, 22.25], [1.548, 0.606, 19.115], [2.689, 4.138, 22.62], [5.516, 7.8, 17.174], [1.313, 4.136, 21.151], [0.191, 9.387, 20.854], [7.97, 5.88, 20.66], [7.965, 9.381, 20.659], [3.415, 1.049, 14.306], [3.975, 9.384, 22.251], [7.158, 5.506, 16.818], [5.444, 5.885, 20.853], [5.129, 7.634, 22.672], [6.81, 4.085, 19.024], [2.717, 9.385, 20.668], [5.487, 4.142, 16.957], [0.049, 7.187, 15.138], [0.498, 4.291, 17.071], [1.896, 3.94, 15.422], [7.935, 7.633, 22.612], [6.735, 0.654, 19.026], [4.575, 6.026, 17.027], [1.312, 7.637, 21.152], [9.283, 8.574, 17.358], [2.684, 0.635, 22.622], [2.873, 9.382, 18.55], [1.589, 7.71, 18.97], [3.981, 5.884, 22.248], [6.705, 9.593, 17.027], [6.564, 4.136, 21.146], [2.786, 3.32, 12.737], [10.375, 7.637, 22.676], [5.131, 4.135, 22.673], [2.687, 7.638, 22.624], [4.028, 2.228, 16.76], [1.61, 4.182, 18.993], [9.223, 9.384, 22.243], [2.72, 5.888, 20.667], [0.193, 2.387, 20.854], [5.439, 9.387, 20.856], [6.662, 2.32, 17.021], [9.225, 2.386, 22.244], [5.334, 0.667, 17.323], [3.418, 2.997, 14.624], [5.127, 0.636, 22.675], [2.809, 2.431, 18.504], [7.934, 0.637, 22.608], [10.374, 0.636, 22.672], [0.516, 7.686, 16.989], [5.317, 9.858, 14.214], [7.936, 4.138, 22.621], [6.991, 7.567, 18.801], [6.556, 0.636, 21.143], [7.967, 2.394, 20.66], [8.037, 9.48, 18.477], [0.196, 5.888, 20.859], [10.378, 4.134, 22.674], [4.029, 0.68, 18.812], [1.31, 0.636, 21.15], [9.225, 5.884, 22.246], [9.278, 0.721, 18.15], [9.865, 6.125, 17.726], [6.559, 7.636, 21.142], [4.152, 7.729, 18.792], [3.086, 5.927, 18.533], [4.219, 9.398, 16.929], [1.108, 2.235, 17.257], [2.719, 2.382, 20.669], [8.155, 5.626, 18.535], [5.441, 2.387, 20.855], [7.978, 2.35, 18.54], [9.297, 3.783, 18.26], [1.318, 9.644, 17.097], [4.085, 4.076, 18.523], [9.825, 4.57, 15.515], [0.494, 0.633, 17.698], [5.036, 4.01, 15.068], [1.798, 5.991, 17.009], [5.345, 3.97, 10.605], [6.305, 7.546, 15.116], [0.789, 5.202, 13.958], [8.514, 6.319, 15.138]]}, "structure_after_r2SCAN": {"cell_angstrom": [10.5, 10.5, 28.0], "elements": "O O O O O O O O Si O Si O O O Si O Si O O Si O Si O O Si Si Si O O O Si O O O Si O Si O O O Si O O O O O O O O Si Si Si Si O Si O O O O Si O O Si O Si O Si O O O Si Si Hf O O Hf Hf O O O O Hf O O O O O Hf O Hf O O O O Hf O O Hf O Hf O Hf O O O O O O Hf O O O O Hf Hf Hf O Hf O O Hf O O O Hf O Hf O O O Hf Hf O O Hf O Hf O O O Hf O Hf O O O O Al O O Al O Dy Dy", "tags": "0010101011011011001010000001111001010101011010001010001011110011101010112121222212122121111211212112121222112222121121221121221221221121111212111111111111", "positions_angstrom": [[5.346, 7.885, 5.643], [6.791, 5.822, 6.044], [7.702, 9.888, 10.686], [0.037, 2.566, 6.859], [5.065, 5.675, 10.911], [3.437, 4.273, 8.278], [7.707, 6.522, 11.53], [1.665, 0.792, 5.891], [3.846, 8.245, 11.701], [7.167, 1.816, 10.301], [1.586, 2.216, 6.653], [6.956, 4.893, 9.657], [1.007, 9.368, 10.601], [2.336, 8.826, 7.39], [8.049, 0.621, 9.642], [1.766, 3.366, 10.129], [7.77, 0.373, 6.492], [4.191, 5.452, 6.02], [6.162, 3.347, 12.036], [1.474, 7.513, 7.866], [5.185, 0.934, 12.043], [8.383, 5.905, 6.313], [7.542, 0.557, 8.088], [5.347, 9.317, 7.84], [9.937, 8.491, 6.103], [5.214, 8.133, 8.954], [2.143, 9.734, 6.028], [9.217, 5.57, 13.165], [5.164, 7.78, 12.562], [4.116, 8.435, 10.098], [0.182, 0.191, 11.075], [5.153, 6.782, 8.039], [8.458, 3.424, 8.179], [0.318, 3.805, 12.292], [2.932, 2.97, 9.093], [3.4, 9.644, 12.361], [5.375, 6.476, 6.442], [7.59, 8.841, 13.16], [8.534, 5.994, 7.939], [2.465, 7.374, 11.824], [9.028, 3.075, 6.681], [7.622, 1.027, 12.769], [9.47, 5.026, 10.304], [8.937, 9.77, 6.193], [10.405, 7.097, 11.506], [9.098, 7.178, 5.567], [3.725, 9.862, 5.588], [1.899, 6.135, 7.086], [9.684, 0.743, 9.863], [8.52, 4.809, 9.049], [6.109, 8.444, 13.74], [2.922, 4.879, 6.847], [5.168, 9.394, 6.211], [10.449, 7.977, 7.558], [8.157, 10.065, 12.258], [0.84, 8.941, 5.324], [6.535, 7.721, 9.774], [1.181, 1.333, 11.597], [9.764, 10.14, 12.31], [1.505, 2.951, 11.684], [6.382, 10.398, 5.778], [2.355, 1.893, 8.04], [1.204, 7.78, 10.846], [4.308, 2.737, 9.927], [6.539, 1.814, 11.829], [8.192, 1.866, 5.984], [4.336, 0.165, 13.179], [2.261, 3.598, 6.056], [1.574, 7.144, 9.415], [8.988, 4.465, 5.829], [9.224, 5.98, 11.628], [6.498, 6.285, 10.513], [4.044, 2.305, 22.083], [1.591, 0.53, 18.944], [2.755, 4.058, 22.453], [5.558, 7.723, 17.054], [1.379, 4.057, 20.983], [0.256, 9.308, 20.687], [8.036, 5.8, 20.493], [8.031, 9.302, 20.492], [3.492, 1.042, 14.185], [4.041, 9.305, 22.084], [7.196, 5.44, 16.68], [5.51, 5.806, 20.686], [5.195, 7.555, 22.504], [6.854, 3.999, 18.861], [2.783, 9.306, 20.501], [5.539, 4.084, 16.817], [0.131, 7.128, 14.986], [0.538, 4.226, 16.928], [1.938, 3.905, 15.321], [8.001, 7.554, 22.445], [6.784, 0.585, 18.858], [4.618, 5.958, 16.893], [1.378, 7.558, 20.985], [9.308, 8.497, 17.16], [2.75, 0.556, 22.455], [2.926, 9.318, 18.385], [1.63, 7.643, 18.805], [4.046, 5.805, 22.081], [6.746, 9.523, 16.878], [6.63, 4.057, 20.978], [2.792, 3.325, 12.648], [10.441, 7.558, 22.508], [5.197, 4.056, 22.506], [2.753, 7.558, 22.457], [4.057, 2.166, 16.597], [1.661, 4.116, 18.83], [9.289, 9.305, 22.076], [2.786, 5.809, 20.5], [0.259, 2.308, 20.687], [5.505, 9.308, 20.688], [6.708, 2.247, 16.852], [9.291, 2.307, 22.077], [5.378, 0.594, 17.142], [3.46, 2.978, 14.524], [5.192, 0.557, 22.508], [2.857, 2.357, 18.332], [7.999, 0.558, 22.441], [10.44, 0.556, 22.505], [0.568, 7.63, 16.834], [5.375, 9.831, 14.148], [8.002, 4.059, 22.454], [7.045, 7.488, 18.649], [6.622, 0.557, 20.976], [8.033, 2.314, 20.493], [8.088, 9.404, 18.3], [0.262, 5.808, 20.692], [10.444, 4.055, 22.507], [4.082, 0.614, 18.637], [1.376, 0.557, 20.983], [9.291, 5.804, 22.079], [9.321, 0.638, 17.98], [9.887, 6.074, 17.546], [6.625, 7.557, 20.975], [4.195, 7.665, 18.65], [3.127, 5.856, 18.369], [4.258, 9.32, 16.779], [1.142, 2.163, 17.11], [2.784, 2.303, 20.501], [8.204, 5.532, 18.385], [5.507, 2.308, 20.688], [8.024, 2.264, 18.368], [9.331, 3.715, 18.109], [1.364, 9.577, 16.938], [4.126, 4.002, 18.364], [9.861, 4.518, 15.391], [0.536, 0.562, 17.528], [5.075, 3.988, 14.935], [1.838, 5.938, 16.856], [5.333, 3.956, 10.629], [6.352, 7.49, 15.02], [0.82, 5.155, 13.858], [8.579, 6.3, 15.075]]}, "notes_on_the_results": {"known_limit": "Where our DFT code holds a lanthanide's 4f shell in the core, it uses pslibrary's PAW files with an added f projector. That projector was set by agreement with VASP, so a repeat in VASP isn't wholly independent. "}, "run_times": ["melt and quench of 2 cells with the learned potential PET-MAD, 64 runs (154 atoms): 1,965 to 4,939 s each on 4 vCPUs (AMD EPYC, Intel Xeon).", "r²SCAN relaxation in our DFT code, 126 runs (154 atoms): 100 to 594 s each on 16 vCPUs (AMD EPYC, Intel Xeon).", "HSE06 single point in our DFT code, 4 runs (154 atoms): 413 to 609 s each on 16 vCPUs (AMD EPYC)."]}